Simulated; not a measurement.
{"formula": "HfTaCu", "space_group": "P4/nmm", "property": "optical response and colour of a metal", "method": {"name": "r²SCAN", "program": "dft", "known_error": "In our tests on 21 metals, its reflectance near 633 nm missed the measured one by 4 percentage points in the median, but by 19 to 28 in copper, TiN and AuAl₂, and in an earlier test by 38 in VN."}, "notes": ["The spectrum is that of independent particles, without local fields or spin–orbit coupling. The free electrons' damping isn't calculated, but taken as 0.1 eV. The transitions between bands are smeared by 0.1 eV, and their lifetimes, which would smooth peaks and dips, are left out.", "A reflectance is a flat surface's at normal incidence, and the colour is that of its mirror reflection in daylight. They and ε are means over polarisations. The film is free-standing and has that mean ε, and the sunlight is AM1.5G. The sphere is far smaller than the wavelength, and a value for a range is a mean over photon energy.", "r²SCAN puts the filled d bands of Cu too high, so any transitions from them begin too low, in a true metal by some tenths of an eV.", "The lowest plasmon is taken as the first energy at which ε₁ rises through zero with an ε₂ under 2, or under 5 if that zero is sharp. The strongest peak of energy loss can lie far higher. Over 8 eV ε₁ often grazes zero, so the plasmon can be many eV wide, and another zero could have counted. Its energy hasn't been tested against measurement."], "values": {"unscreened_plasma_energy_of_free_electrons_eV": 5.15, "least_unscreened_plasma_energy_over_polarisations_eV": 3.32, "polarisation_of_plasmon_and_onset": "across c", "lowest_plasmon_eV": 19.1, "interband_onset_eV": null, "reflectance_percent": {"450 nm": 55, "550 nm": 52, "633 nm": 51, "650 nm": 50}, "permittivity_at_633_nm": {"ε1": 8.4, "ε2": 21}, "interband_ε2": {"0.5 eV": 46, "0.75 eV": 33, "1 eV": 22, "1.25 eV": 21, "1.5 eV": 14, "2 eV": 21, "3 eV": 16, "5 eV": 10}, "colour_CIELAB": {"L*": 77, "a*": -1, "b*": -2, "C*": 2}, "sunlight_absorbed_by_an_opaque_piece_percent": 43, "daylight_through_a_10_nm_film_percent": 20, "width_of_hyperbolic_range_eV": 0.0, "absorption_of_a_small_sphere_in_water_um2_per_um3": {"400 to 700 nm": 12, "700 to 1350 nm": 6.4}, "mean_interband_ε2_from_800_to_2500_nm": 26}, "structure": {"origin_choice": 2, "cell": {"a": 3.325, "c": 9.305}, "sites": [["Hf", "2c", 0.25, 0.25, 0.2262], ["Ta", "2c", 0.25, 0.25, 0.5817], ["Cu", "2c", 0.25, 0.25, 0.9324]], "relaxed_in": "r²SCAN", "starting_structure": "a calculated one from the Alexandria database"}, "ground_state": {"method": "r²SCAN", "program": "dft", "energy_above_hull_meV_per_atom": 52, "magnetic_order": "none"}, "notes_on_the_results": {"notes": ["The free electrons' plasma energy is 5.15 eV (5.9 across c and 3.3 along c). The plasmon is given for light polarised across c, where the crystal conducts best. That polarisation's ε₁ first rises through zero at 1.55 eV, but with an ε₂ of 15 that is too damped to count as a plasmon. The lowest zero that is sharp, or has little loss, is the plasmon at 19.10 eV.", "Up to 8 eV, the mean ε₂ of the transitions between bands has a local peak of 24 at 2.4 eV. For light polarised across c, the ε₂ of the transitions between bands is already over 1 at 0.3 eV, the lowest energy that is looked at, so no onset is given. A clear window, in which it stays under 1 just above the plasmon, is looked for only where the plasmon lies under 5 eV.", "Between 0.5 and 5 eV, a small sphere of it in water absorbs with its most prominent peak at 1.48 eV, where its cross-section for each volume is 9.4 μm² per μm³ and ε is −2.7 + 15i for the polarisation that absorbs most. By 5 eV that cross-section has risen further, to 47. The sphere's plasmon needs ε₁ near −3.5 and a small ε₂.", "From 4.16 eV to 5.41 eV, ε₁ is negative for one polarisation and positive for another, and that is the widest of several such stretches. But to count as hyperbolic it has to be larger in size than ε₂ in both, and no such range is 0.05 eV wide. Within that stretch it comes nearest at 5.18 eV, where ε is 0.88 + 9.4i across c and −1.2 + 13i along c."]}, "run_times": {"this_property": ["r²SCAN single point with independent-particle optics (6 atoms, 588 k-points, 147-point k-mesh for the optics, 111 bands, k·p interpolation between the k-points): 40 s on 4 vCPUs (AMD EPYC)."]}}